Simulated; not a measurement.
{"defect": "a vacancy of O", "place": "9.2 Å from the electrode's outer plane at interface 1, in the monoclinic HfO₂", "stack": "monoclinic HfO₂(010) between Mo(110) electrodes", "series": ["A vacancy of O (4-fold in the interior), in a stack of monoclinic HfO₂(010) between Mo(110) electrodes, by its depth"], "model": "The clean cell has 243 atoms and an area of 107 Å², with sides of 10.6 and 10.2 Å. It repeats the electrode and the oxide with no vacuum, so it's a shorted capacitor with two interfaces, whose outer planes of metal are 21.0 Å apart. The electrode is 5 atomic planes of bcc Mo(110). It's strained by +2.5% and −1.0% in the plane, to fit the oxide, which has r²SCAN's lattice. The oxide has its exact formula, with no further oxygen for the electrode. From interface 1 to 2, its planes of 8 cations have 8, 16, 16, 16, 16, 16, 16 and 8 O atoms before, between and after them. The learned potential PET-MAD annealed its faces from 2200 K, with springs that kept the electrode whole and the layers from mixing. r²SCAN took the lowest of 3 such stacks, tried 14 local disturbances on it (none of the last round lowered it by over 0.06 eV), and relaxed its atoms and period. It is one model, and a real interface has many structures.", "method": "Plane-wave PAW DFT, with waves that fade out about a cutoff of 510 eV and end at 561, a shifted 2×2×1 k-mesh and 0.2 eV of Gaussian smearing, extrapolated to none. The meta-GGA r²SCAN and the screened hybrid HSE06 each relaxed all the atoms, and the meta-GGA LAK is a single point on r²SCAN's structures. Each functional's last run had a search for lower electronic states, and a free spin unless a note says otherwise. A hybrid gives the oxide the widest gap of these, and is the least suited to the metal. The learned potential PET-MAD relaxed 11 starts at this site. r²SCAN relaxed 1 of the resulting forms and the unrelaxed site, and then the lowest with its ions moved as for a higher and a lower charge. HSE06 began from r²SCAN's lowest, from any near rival of another charge, from the unrelaxed site, and with those moves if a level lay near the Fermi level. Before r²SCAN's lowest form was chosen, another learned potential relaxed 64 distortions of the best so far, which gave no new form to try. The lattice is the clean stack's. Every formation energy includes r²SCAN's step to a 4×4×1 mesh, which is −0.00 eV. The oxide's band edges are its bulk's in the same functional, lined up by the potential at its inner atoms. The cell is neutral, so any charge on the defect comes from the electrodes, whose Fermi level sets it. Every value is for this cell's 9.4 × 10¹³ defects per cm², with no correction to a lone defect. Inside the oxide that density favours smaller charges, lowers a positive defect's levels and raises a negative one's. No value has vibrations or temperature.", "known_errors": "Against 10 measured barriers for electrons, in stacks with stoichiometric interfaces, HSE06 was 1.34 eV off on average (42% of their size), mostly too low. That failed our check, as it did no better between like cases than predicting no change. Against 8 measured barriers for electrons, in stacks with oxidised interfaces, HSE06 was 0.80 eV off on average (25% of their size), mostly too low. That failed our check, as it did no better between like cases than predicting no change. A defect's shift of the barrier had the measured sign in 9 of 9 cases in HSE06, as a median over sites, though 7 of those medians were under 0.1 eV. No formation energy or size of a shift was checked. Where this model's barriers differ from a real gate's, a defect inside the oxide can take another charge there, and its energy differs by about its charge times that. In r²SCAN, doubling the cell's area (at one k-point) lowered the formation energies of charged defects inside the oxide by 0.07 to 0.21 eV in HfO₂ (four cases, averaging 3.5% of their mean size) and by 0.4 to 0.5 eV in SiO₂ (three, 23%). It moved two in amorphous Al₂O₃ by −0.1 and +0.7 eV, the second of which had rebuilt the small cell's glass, and two at an interface by up to 0.06 eV. A harder search, from other random starts, agreed within 0.02 eV in 22 of 23 sampled cases, and lowered one O vacancy in a glass by 1.4 eV (23%). Both used only PET-MAD. Further starts from another learned potential lowered 5 of 50 cases by over 0.1 eV, by a median of 0.4 eV (19%) and up to 4.8, and the method says whether this case had those. No search annealed, so a lower form can still be missed, above all in a glass.", "notes": ["1 of HSE06's relaxations gave no result."], "conventions": "A formation energy exchanges atoms with O₂ molecules. Edges and peaks count from the Fermi level, and the near atoms' places from the defect, with z rising through the oxide from interface 1 to 2. The barrier runs from the Fermi level to the oxide's conduction edge, and HSE06's is for its own relaxed stack. The bands' shift fades towards a far electrode because the two are shorted. A peak is one in the density of Kohn–Sham states on the oxide's atoms near the defect, between −5 and +2.8 eV, and isn't a charge transition level. An orbital of both spins that lay wholly on those atoms would count as two states. The defect's charge state counts from the clean site, and is inferred from the count of electrons, the spin and the electrode's gain of Bader electrons, where those agree. Other charge states are given if they were found within 0.7 eV in r²SCAN, or 0.35 in HSE06. The electrode's gain is a tenth to four fifths of the charge, since the oxide's polarisation offsets part of it, and its outer layer can take part. The energy of moving this site's O atom elsewhere is the vacancy's formation energy plus that of the O in its new place, in a separate cell with r²SCAN's structure, so the two don't interact. A negative scavenging energy means that the electrode's interior would take it. An O that is added at the interface often takes another's site and pushes that one along it or into the oxide, so its energy depends on this model's structure.", "the_site_in_the_clean_stack_in_r²SCAN": [{"atom": "O149", "bonds_angstrom": ["Hf 2.14", "Hf 2.16", "Hf 2.23", "Hf 2.26"], "bader_charge": -1.39}], "formation_energy_eV": {"HSE06": 6.47, "LAK": 6.68, "r²SCAN": 6.76}, "inferred_charge_state": {"HSE06": "0", "LAK": "0", "r²SCAN": "0"}, "scavenging_energies_eV": {"between the electrode's inner atoms": {"HSE06": 5.99, "LAK": 6.07, "r²SCAN": 5.98}}, "moving_its_O_to_the_nearer_interface_eV": {"HSE06": 2.05, "LAK": 2.04, "r²SCAN": 2.07}, "electron_barrier_of_the_clean_interface_eV": {"HSE06": 1.46, "LAK": 1.26, "r²SCAN": 1.12}, "agreement_of_the_functionals": {"formation_energy": "the same sign in all, with a spread of 0.29 eV, or 4% of its mean size"}, "relaxed_structure": {"HSE06": {"bonds_angstrom": {"Hf161": {"O177": 2.05, "O153": 2.06, "O164": 2.15, "O175": 2.16, "O171": 2.19, "O145": 2.22}, "Hf139": {"O155": 2.04, "O131": 2.08, "O143": 2.13, "O127": 2.16, "O145": 2.21, "O123": 2.22}, "Hf133": {"O141": 2.05, "O117": 2.07, "O144": 2.13, "O129": 2.13, "O123": 2.15, "O126": 2.21}, "Hf159": {"O143": 2.02, "O167": 2.06, "O171": 2.11, "O144": 2.14, "O154": 2.15, "O174": 2.28}}, "distances_across_the_vacancy_angstrom": {"Hf139–Hf159": {"now": 3.4, "clean": 3.43}, "Hf161–Hf139": {"now": 3.4, "clean": 3.44}, "Hf133–Hf159": {"now": 3.46, "clean": 3.46}, "Hf139–Hf133": {"now": 3.46, "clean": 3.46}, "Hf161–Hf159": {"now": 3.54, "clean": 3.56}, "Hf161–Hf133": {"now": 4.02, "clean": 4.02}}, "largest_move_of_a_host_atom_angstrom": {"within 5 Å": 0.06, "beyond": 0.02}, "near_atoms_angstrom": {"Hf161": [-1.28, -0.84, 1.48], "Hf139": [-1.24, 1.39, -1.09], "Hf133": [1.35, -0.85, -1.57], "Hf159": [1.41, 1.42, 1.05], "O171": [0.14, 0.51, 2.46], "O143": [0.52, 2.43, -0.47], "O144": [2.59, 0.02, -0.07], "O145": [-2.63, 0.01, -0.06], "O123": [0.11, 0.54, -2.64], "O129": [-0.41, -1.88, -2.19], "O153": [-1.27, -2.59, 0.4], "O141": [1.37, -2.59, -0.48], "O155": [-2.13, 2.45, 0.41], "O177": [-0.38, -1.9, 2.99], "O165": [2.26, -1.89, 2.12], "O175": [-2.5, 0.54, 2.61], "O127": [-2.56, 0.54, -2.56], "O126": [2.75, 0.51, -2.6], "O174": [2.8, 0.53, 2.62], "O154": [3.19, 2.44, 0.43], "O131": [-1.24, 3.16, -2.19], "O167": [1.4, 3.17, 2.12], "O164": [-3.04, -1.88, 2.14], "O117": [2.22, -1.88, -3.14]}}, "r²SCAN": {"bonds_angstrom": {"Hf161": {"O177": 2.05, "O153": 2.06, "O164": 2.16, "O175": 2.17, "O171": 2.18, "O145": 2.2}, "Hf139": {"O155": 2.04, "O131": 2.08, "O143": 2.14, "O127": 2.16, "O145": 2.21, "O123": 2.21}, "Hf133": {"O141": 2.05, "O117": 2.07, "O144": 2.12, "O129": 2.14, "O123": 2.16, "O126": 2.21}, "Hf159": {"O143": 2.02, "O167": 2.06, "O171": 2.1, "O144": 2.15, "O154": 2.16, "O174": 2.27}}, "distances_across_the_vacancy_angstrom": {"Hf139–Hf159": {"now": 3.4, "clean": 3.42}, "Hf161–Hf139": {"now": 3.39, "clean": 3.43}, "Hf133–Hf159": {"now": 3.45, "clean": 3.45}, "Hf139–Hf133": {"now": 3.46, "clean": 3.46}, "Hf161–Hf159": {"now": 3.54, "clean": 3.55}, "Hf161–Hf133": {"now": 4.02, "clean": 4.01}}, "largest_move_of_a_host_atom_angstrom": {"within 5 Å": 0.06, "beyond": 0.02}}}, "electrons": {"HSE06": {"oxide_edges_nearest_the_defect_in_the_clean_stack_eV": {"valence": -4.21, "conduction": 1.47}, "those_edges_as_the_layer_of_defects_shifts_them_eV": {"valence": -4.22, "conduction": 1.46}, "peaks_that_it_adds_in_that_gap": [{"eV": -1.21, "state": "filled", "states_on_the_near_atoms": 1.8, "mostly_on": ["Hf139", "Hf161", "Hf159", "Hf133"]}], "bader_electrons_gained_by_the_electrode": 0.0, "bader_charges": {"Hf161": 2.51, "Hf139": 2.08, "Hf133": 2.62, "Hf159": 2.58}, "their_changes_from_the_clean_stack": {"Hf161": -0.26, "Hf139": -0.69, "Hf133": -0.16, "Hf159": -0.19}, "spin_on_the_near_atoms_muB": 0.0, "shift_of_the_oxide's_bands_eV_by_distance_from_that_interface": {"4 Å": 0.0, "7 Å": -0.01, "11 Å": -0.01, "14 Å": -0.01, "17 Å": -0.01}}, "LAK": {"oxide_edges_nearest_the_defect_in_the_clean_stack_eV": {"valence": -3.53, "conduction": 1.27}, "those_edges_as_the_layer_of_defects_shifts_them_eV": {"valence": -3.55, "conduction": 1.25}, "peaks_that_it_adds_in_that_gap": [{"eV": -1.02, "state": "filled", "states_on_the_near_atoms": 1.8, "mostly_on": ["Hf139", "Hf161", "Hf159", "Hf133"]}], "bader_electrons_gained_by_the_electrode": 0.0, "bader_charges": {"Hf161": 2.52, "Hf139": 2.04, "Hf133": 2.63, "Hf159": 2.6}, "their_changes_from_the_clean_stack": {"Hf161": -0.26, "Hf139": -0.74, "Hf133": -0.16, "Hf159": -0.18}, "spin_on_the_near_atoms_muB": 0.0, "shift_of_the_oxide's_bands_eV_by_distance_from_that_interface": {"4 Å": 0.0, "7 Å": -0.01, "11 Å": -0.02, "14 Å": -0.01, "17 Å": -0.01}}, "r²SCAN": {"oxide_edges_nearest_the_defect_in_the_clean_stack_eV": {"valence": -3.46, "conduction": 1.13}, "those_edges_as_the_layer_of_defects_shifts_them_eV": {"valence": -3.47, "conduction": 1.11}, "peaks_that_it_adds_in_that_gap": [{"eV": -0.91, "state": "filled", "states_on_the_near_atoms": 1.8, "mostly_on": ["Hf139", "Hf161", "Hf159", "Hf133"]}], "bader_electrons_gained_by_the_electrode": 0.0, "bader_charges": {"Hf161": 2.45, "Hf139": 2.08, "Hf133": 2.56, "Hf159": 2.53}, "their_changes_from_the_clean_stack": {"Hf161": -0.28, "Hf139": -0.65, "Hf133": -0.17, "Hf159": -0.2}, "spin_on_the_near_atoms_muB": 0.0, "shift_of_the_oxide's_bands_eV_by_distance_from_that_interface": {"4 Å": 0.0, "7 Å": -0.01, "11 Å": -0.01, "14 Å": -0.01, "17 Å": -0.01}}}, "run_times": ["search of the defect's forms with the learned potential PET-MAD, 3 runs (242 to 244 atoms): 95 to 346 s each on 16 vCPUs (AMD EPYC, Intel Xeon).", "relaxation with r²SCAN, 16 runs (243 to 244 atoms): 127 to 1,150 s each on 16 vCPUs (AMD EPYC, Intel Xeon).", "single point with r²SCAN, 8 runs (242 to 244 atoms): 264 to 1,193 s each on 32 vCPUs (AMD EPYC, Intel Xeon).", "relaxation with r²SCAN, 4 runs (242 atoms): 1,069 to 2,926 s each on 32 vCPUs (AMD EPYC 9755, Intel Xeon).", "relaxations with a learned potential, and not DFT, 3 runs (242 to 244 atoms): 8 to 18 s each on one shared H100.", "single point with HSE06, 3 runs (243 to 244 atoms): 216 to 272 s each on one H200.", "relaxation with HSE06 (243 atoms): 44 s on one H100.", "relaxation with HSE06, 3 runs (242 atoms): 3,860 to 5,938 s each on 60 vCPUs (Intel Xeon).", "run in the DFT code that needed a larger machine (242 atoms): 2,482 s on 60 vCPUs (AMD EPYC).", "single point with HSE06, 2 runs (242 to 244 atoms): 228 to 267 s each on one H100.", "single point with LAK, 4 runs (242 to 244 atoms): 887 to 1,981 s each on 32 vCPUs (AMD EPYC, AMD EPYC 9755).", "survey of an interstitial's places with the learned potential PET-MAD, 2 runs (244 atoms): 65 to 166 s each on 16 vCPUs (AMD EPYC, Intel Xeon).", "single point with PBEsol, 3 runs (243 to 244 atoms): 430 to 712 s each on 32 vCPUs (AMD EPYC)."]}